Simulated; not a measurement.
{"formula": "BiSeI", "space_group": "Pnma", "property": "large polarons", "method": {"name": "r²SCAN+rVV10, by Fröhlich's model and Feynman's solution of it, from the band masses, the Born charges and the vibrations at Γ, with the response to a field in r²SCAN", "program": "dft", "known_error": "In our tests on six simple semiconductors and halides, the electrons' coupling lay within 20% of the value that follows from measurements in five (listed by Devreese, arXiv:cond-mat/0004497) and was half of it in CuCl (whose measured phonon we took from memory), and holes, edges of d or f bands and compounds of Pb, Bi or Po weren't tested."}, "notes": ["Spin–orbit coupling is left out. Where an edge is made of the levels of Bi or Se or I, other than s levels, it can change that carrier's mass severalfold, and the other values change with the mass.", "Masses are in electron masses, at the polar phonons' energy from each band edge, and α is the Fröhlich coupling. The model leaves out short-range forces, which can trap a carrier whatever its α.", "Here k is in the reciprocal vectors of the cell that is given.", "The remaining notes are on the crystal's structure and ground state.", "Without spin–orbit coupling, the gap in r²SCAN+rVV10 of a compound of Pb, Bi or Po can be far wider than the real one, as it is in PbTe and Bi₂Te₃.", "With spin–orbit coupling a gap in r²SCAN+rVV10 is usually too narrow, so it needn't be nearer the real one than the gap without."], "caution": "Some of these results are doubtful; see the notes after them.", "structure": {"cell": {"a": 8.795, "b": 4.226, "c": 10.663}, "sites": [["Bi", "4c", 0.1256, 0.25, 0.1285], ["Se", "4c", 0.3313, 0.25, 0.4511], ["I", "4c", 0.0152, 0.25, 0.6735]], "relaxed_in": "r²SCAN+rVV10", "starting_structure": "a measured one from the Crystallography Open Database"}, "values": {"electron_frohlich_coupling": 1.36, "electron_polaron_binding_meV": 18, "electron_polaron_mass_m_e": 0.41, "hole_frohlich_coupling": 2.35, "hole_polaron_binding_meV": 32, "hole_polaron_mass_m_e": 1.4, "mean_longitudinal_polar_phonon_meV": 13}, "ground_state": {"method": "r²SCAN+rVV10", "program": "dft", "energy_above_hull_meV_per_atom": 0, "magnetic_order": "none"}, "notes_on_the_results": {"notes": ["ε∞ is 9.25 and ε₀ is 34.8, and 1/ε∞ − 1/ε₀, as a mean over directions, is 0.0730. The longitudinal polar modes that screen most lie between 8 and 21 meV.", "Electrons, at a point near k = (0.3, 0.01, 0.38): the conductivity mass is 0.31, and α uses ⟨√m⟩² = 0.33. Summed over the polar modes, α is 1.36, and with a mean phonon of 13 meV the length √(ħ/2mω) is 29.7 Å. The polaron is bound by 18.2 meV, and its mass is 0.41. By direction and band, the masses run from about 0.20 to 0.71 or more, so one mass stands for them only roughly. At 0.16 Å⁻¹ from this edge the band is still within 0.05 eV of it, where even the heaviest fitted mass would put it 0.14 eV away. So the band is flatter along that way than the model takes it to be, or has another valley there, and these carriers' values are rough.", "Holes, at a point near k = (0.01, 0, 0.42): the conductivity mass is 0.75, and α uses ⟨√m⟩² = 0.97. Summed over the polar modes, α is 2.35, and with a mean phonon of 13 meV the length √(ħ/2mω) is 17.3 Å. The polaron is bound by 31.9 meV, and its mass is 1.4. With the band's anisotropy, the coupling is taken to add to the polaron's mass as α = 3.03 would in a round band. By direction and band, the masses run from about 0.33 to 3.6 or more, so one mass stands for them only roughly. At 0.36 Å⁻¹ from this edge the band is still within 0.02 eV of it, where even the heaviest fitted mass would put it 0.13 eV away. So the band is flatter along that way than the model takes it to be, or has another valley there, and these carriers' values are rough."]}, "run_times": {"this_property": ["r²SCAN+rVV10 finite-difference Γ-point phonons with their ground state (12 atoms, 40 k-points): 62 s on 16 vCPUs (AMD EPYC).", "r²SCAN DFPT permittivity and Born charges with their ground state (12 atoms, 40 k-points, further k-points of its own for the field's response): 65 s on 16 vCPUs (AMD EPYC).", "r²SCAN+rVV10 single point with band energies, 2 runs (12 atoms, 36 k-points): 19 s (bands at 197 k-points) and 34 s (bands at 393 k-points) on 16 vCPUs (AMD EPYC).", "r²SCAN+rVV10 single point with band energies, 2 runs (12 atoms, 36 k-points, bands at 1 k-point): 8 to 9 s each on 4 vCPUs (AMD EPYC).", "Together these used 49 vCPU-minutes."]}}